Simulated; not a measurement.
{"formula": "K2NaO(NO2)", "space_group": "I4cm", "property": "effective masses", "method": {"name": "r²SCAN without spin–orbit coupling or phonons, as the bare bands' conductivity masses, averaged over each edge's carriers at 300 K", "program": "The DFT code and BoltzTraP2 26.3.1"}, "notes": ["A carrier's mass is the harmonic mean over directions.", "The distance to the next band is the least at one k-point, among the states within 0.1 eV of the edge.", "A density-of-states mass gives the effective density of states at 300 K, and can lie under the conductivity mass where a band isn't parabolic.", "Values are capped at 50 mₑ. A heavier mass is only rough, and the interpolation's noise can make it far too light.", "Coordinates of k are in the reciprocal axes of the conventional cell."], "caution": "Some of these results are doubtful; see the notes after them.", "values": {"electron_mass_mₑ": "over 50", "electron_masses_by_direction_mₑ": {"in the ab plane": 40, "along c": "over 50"}, "electron_density_of_states_mass_mₑ": 33, "effective_density_of_conduction_states_at_300_K_per_cm3": 4.7e+21, "conduction_bottom_at": "zone-boundary point k = (0.5, 0.5, 0)", "distance_to_the_next_conduction_band_eV": 0.0, "hole_mass_mₑ": 2.9, "hole_masses_by_direction_mₑ": {"in the ab plane": 1.9, "along c": "over 50"}, "hole_density_of_states_mass_mₑ": 18, "effective_density_of_valence_states_at_300_K_per_cm3": 2e+21, "valence_top_at": "zone-boundary point k = (0, 0, 1)", "distance_to_the_next_valence_band_eV": 0.0}, "structure": {"cell": {"a": 7.344, "c": 9.006}, "sites": [["K", "8c", 0.1991, 0.6991, 0], ["Na", "4a", 0, 0, 0.2388], ["N", "4b", 0.5, 0, 0.2792], ["O", "4a", 0, 0, 0.4875], ["O", "8c", 0.1027, 0.6027, 0.704]], "relaxed_in": "r²SCAN", "starting_structure": "a calculated one, made by putting other elements into a structure from the Materials Project or the Crystallography Open Database and relaxing it with the learned potential PET-OMat"}, "ground_state": {"method": "r²SCAN", "program": "dft", "energy_above_hull_meV_per_atom": 55, "magnetic_order": "none"}, "notes_on_the_results": {"notes": ["Electrons, whose edge lies at the zone-boundary point k = (0.5, 0.5, 0): 39.7 mₑ in the ab plane and 220 along c, with a harmonic mean of 55. Their density-of-states mass, with all bands and valleys, is 32.5 mₑ. At the edge's own wavevector, the next band lies 0.02 eV higher. Among the states within 0.1 eV of the edge, that vertical distance falls to zero.", "Holes, whose edge lies at the zone-boundary point k = (0, 0, 1): 1.93 mₑ in the ab plane and over 240 along c, with a harmonic mean of 2.88. Their density-of-states mass, with all bands and valleys, is 18.5 mₑ. Two bands meet at the edge, to within 5 meV.", "The gap of these bands, 0.73 eV, is well under HSE06's with spin–orbit coupling, 1.84, so their edges may be other states than the real ones, or have other shapes.", "The remaining notes are on the crystal's structure and ground state.", "At its size, the gap in r²SCAN is typically 20 to 40% too narrow, by our tests, and can be under half the real one."], "on_the_method": {"known_error": "We have no test on bands as narrow as its electrons', whose masses depend strongly on the functional, and whose real carriers often hop as small polarons."}}, "run_times": {"this_property": ["r²SCAN single point with band energies, 2 runs (14 atoms, 5×5×5 k-mesh): 14 s (bands at 1 k-point) and 44 s (bands at 30 k-points) on 4 vCPUs (Intel Xeon).", "r²SCAN single point with band energies, 5 runs (14 atoms, 5×5×5 k-mesh): from 13 s (bands at 102 k-points) to 55 s (bands at 320 k-points) on 16 vCPUs (Intel Xeon), summing to 3.1 min.", "BoltzTraP2, band interpolation and Boltzmann transport (14 atoms, 7 bands, 520 irreducible k-points): 13 s on 4 vCPUs (AMD EPYC).", "Together these used 55 vCPU-minutes."]}}